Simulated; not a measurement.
{"formula": "Mg3Au2Ge", "space_group": "P4/mmm", "property": "optical response and colour of a metal", "method": {"name": "r²SCAN", "program": "dft", "known_error": "In our tests on 21 metals, its reflectance near 633 nm missed the measured one by 4 percentage points in the median, but by 19 to 28 in copper, TiN and AuAl₂, and in an earlier test by 38 in VN."}, "notes": ["The spectrum is that of independent particles, without local fields or spin–orbit coupling. The free electrons' damping isn't calculated, but taken as 0.1 eV. The transitions between bands are smeared by 0.1 eV, and their lifetimes, which would smooth peaks and dips, are left out.", "A reflectance is a flat surface's at normal incidence, and the colour is that of its mirror reflection in daylight. They and ε are means over polarisations. The film is free-standing and has that mean ε, and the sunlight is AM1.5G. The sphere is far smaller than the wavelength, and a value for a range is a mean over photon energy.", "r²SCAN puts the filled d bands of Au too high, so any transitions from them begin too low, in a true metal by some tenths of an eV.", "The lowest plasmon is taken as the first energy at which ε₁ rises through zero with an ε₂ under 2, or under 5 if that zero is sharp. The strongest peak of energy loss can lie far higher. Over 8 eV ε₁ often grazes zero, so the plasmon can be many eV wide, and another zero could have counted. Its energy hasn't been tested against measurement."], "structure": {"cell": {"a": 3.295, "c": 9.924}, "sites": [["Mg", "1a", 0, 0, 0], ["Mg", "2g", 0, 0, 0.3251], ["Au", "2h", 0.5, 0.5, 0.1632], ["Ge", "1d", 0.5, 0.5, 0.5]], "relaxed_in": "r²SCAN", "starting_structure": "a calculated one from the Alexandria database"}, "values": {"unscreened_plasma_energy_of_free_electrons_eV": 8.82, "least_unscreened_plasma_energy_over_polarisations_eV": 8.24, "polarisation_of_plasmon_and_onset": "none, as they are those of the mean ε", "lowest_plasmon_eV": 11.53, "interband_onset_eV": null, "reflectance_percent": {"450 nm": 82, "550 nm": 90, "633 nm": 90, "650 nm": 90}, "permittivity_at_633_nm": {"ε1": -29, "ε2": 9.2}, "interband_ε2": {"0.5 eV": 45, "0.75 eV": 41, "1 eV": 44, "1.25 eV": 31, "1.5 eV": 21, "2 eV": 7.5, "3 eV": 4.2, "5 eV": 3.7}, "plasmonic_quality_−ε1/ε2_at_633_nm": 3.1, "colour_CIELAB": {"L*": 96, "a*": -2, "b*": 5, "C*": 6}, "sunlight_absorbed_by_an_opaque_piece_percent": 13, "daylight_through_a_10_nm_film_percent": 29, "width_of_hyperbolic_range_eV": 0.0, "absorption_of_a_small_sphere_in_water_um2_per_um3": {"400 to 700 nm": 13, "700 to 1350 nm": 1.3}, "mean_interband_ε2_from_800_to_2500_nm": 38}, "ground_state": {"method": "r²SCAN", "program": "dft", "energy_above_hull_meV_per_atom": 78, "magnetic_order": "none"}, "notes_on_the_results": {"notes": ["The free electrons' plasma energy is 8.82 eV (9.1 across c and 8.2 along c). With the transitions between bands, the lowest plasmon lies at 11.53 eV, where the mean ε₁ rises through zero and ε₂, with the free electrons' part, is 1.3.", "Up to 8 eV, the mean ε₂ of the transitions between bands has local peaks of 6.9 at 3.8 eV and 3.1 at 7.0 eV. It is already over 1 at 0.3 eV, the lowest energy that is looked at, so no onset is given. A clear window, in which it stays under 1 just above the plasmon, is looked for only where the plasmon lies under 5 eV.", "Between 0.5 and 5 eV, a small sphere of it in water absorbs with its most prominent peak at 3.45 eV, where its cross-section for each volume is 98 μm² per μm³ and ε is −3.9 + 2.9i for the polarisation that absorbs most. By 5 eV that cross-section has risen further, to 143. The sphere's plasmon needs ε₁ near −3.5 and a small ε₂.", "From 6.54 eV to 6.87 eV, ε₁ is negative for one polarisation and positive for another. But to count as hyperbolic it has to be larger in size than ε₂ in both, and no such range is 0.05 eV wide. Within that stretch it comes nearest at 6.72 eV, where ε is −1.4 + 2.2i across c and 0.75 + 3.3i along c."]}, "run_times": {"this_property": ["r²SCAN single point with independent-particle optics (6 atoms, 588 k-points, 147-point k-mesh for the optics, 76 bands, k·p interpolation between the k-points): 42 s on 4 vCPUs (AMD EPYC)."]}}